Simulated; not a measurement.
{"formula": "MnF2", "space_group": "P4_2/mnm", "property": "magnetic ground state among collinear orders", "method": {"name": "r²SCAN+U (U = 1.7 eV on Mn)", "program": "dft", "known_error": "On oxides and halides with a U in our tests, it told rightly whether a magnet has a net moment or is an antiferromagnet in 158 of 184, missed measured ordered moments by 0.3 μB on average, and gave an order to 10 of 11 that really have none."}, "notes": ["The moments are spins alone, and a site's is that within a sphere whose radius is about 0.4 of its atom's shortest bond.", "In our tests on five chlorides and bromides, the gap in r²SCAN with a U was up to 1.5 eV too narrow. We have tested no fluoride, whose gap may be several eV too narrow."], "caution": "Some of these results are doubtful; see the notes after them.", "values": {"magnetic_order": "antiferromagnetic", "kind_of_order_is_decided_in_this_method": true, "net_moment_μB_per_formula_unit": 0.0, "site_moments_μB": {"Mn": [4.26, -4.26]}, "list_of_orders": [{"order": "the ground state's order (spins opposed in none of the Mn–Mn pairs at 3.32 Å, all at 3.83 Å and none at 4.89 Å)", "energy_meV_per_magnetic_atom": -18.3}, {"order": "spins opposed in half of the Mn–Mn pairs at 3.32 Å, 3/4 at 3.83 Å and none at 4.89 Å", "energy_meV_per_magnetic_atom": -13.1}, {"order": "spins opposed in none of the Mn–Mn pairs at 3.32 Å, half at 3.83 Å and all at 4.89 Å", "energy_meV_per_magnetic_atom": -9.6}, {"order": "spins opposed in none of the Mn–Mn pairs at 3.32 Å, half at 3.83 Å and half at 4.89 Å", "energy_meV_per_magnetic_atom": -9.5}, {"order": "spins opposed in all of the Mn–Mn pairs at 3.32 Å, half at 3.83 Å and none at 4.89 Å", "energy_meV_per_magnetic_atom": -7.5}, {"order": "parallel spins", "energy_meV_per_magnetic_atom": 0}]}, "structure": {"cell": {"a": 4.887, "c": 3.319}, "sites": [["Mn", "2a", 0, 0, 0], ["F", "4f", 0.3051, 0.3051, 0]], "relaxed_in": "r²SCAN+U (U = 1.7 eV on Mn)", "starting_structure": "a measured one from the Crystallography Open Database"}, "measured": ["The measured magnetic order is antiferromagnetic, at 4.3 K, by neutron diffraction, on a single crystal (Ohhara et al., Journal of Applied Crystallography, 2016).", "The measured ordered moment of its Mn atoms is 5.04 μB, the spin part alone, by magnetic x-ray diffraction (quoted by Strempfer et al., Physical Review B, 2004).", "A real order can be non-collinear, or repeat over a longer distance than any of the few arrangements that are calculated.", "A calculated moment is only the spin within a sphere around the atom."], "ground_state": {"method": "r²SCAN+U", "program": "dft", "energy_above_hull_meV_per_atom": 0}, "notes_on_the_results": {"notes": ["By their coarse meshes of k-points, the list's energies can be several meV off.", "Spins are parallel out to 3.32 Å, and opposed in all of the Mn–Mn pairs at 3.83 Å and in none at 4.89 Å. The spins form alternating (100) layers, 2.4 Å apart.", "This is the lowest state found from nine collinear starts. The list's distances and energies, per Mn, are from rougher runs with fewer k-points, on the structure relaxed from parallel spins. With the full k-points, and relaxed only where that promised a gain, this state lies 18.3 meV per Mn below parallel spins. The list leaves out further states, from −7.5 up."]}}